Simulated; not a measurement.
{"formula": "Zr3FeGe3", "space_group": "C2/m", "property": "orbital make-up of the electronic states", "method": {"name": "r²SCAN, with Löwdin's projections of the states", "program": "our DFT code", "known_error": "In our tests on 61 crystals, our DFT code and VASP agreed within 0.05 eV on a centre and 1 point on a share nine times in ten, but another choice of orbitals often changes a share by 10 to 60% of itself, and typically moves a centre by 0.1 eV, or by 0.3 for an early metal's d and 0.7 for a metal's p."}, "notes": ["Our DFT code projects the states on free atoms' orbitals, made orthogonal by Löwdin's method, and our own script averages over energy, so counts and shares are approximate.", "A shell's centre is the mean energy of the middle 80% of its filled states, over all its element's atoms, and its marks are the means around their 10% and 90% points. Its count includes its share of the bonds, so a formally empty shell has one too.", "Energies are from the Fermi level, and states are counted down to −12 eV, or −17 for Zr 4d, Ge 4s and Ge 4p. A shell may have gaps between its marks, so its centre is a mean and needn't be a level. Weight in a distant band can pull a mark far out, and the centre too.", "Densities of states are of both spins, and are converged to about 5%, except beside narrow peaks and in dips. Those at the Fermi level are averaged over about 0.1 eV, so beside a steep edge they take in its tail.", "The rest of the states lies in shells that aren't named, such as most elements' outer s, or in no orbital, as between the atoms. Most metals' empty p shells aren't projected on, so their neighbours' counts and shares take in part of that weight.", "The remaining notes are on the crystal's structure and ground state.", "r²SCAN puts the magnetic metals Cr, Fe and Co too low in energy beside many of their compounds, so one that has been made can seem unstable, most of all where that element is among its competing phases.", "A non-collinear magnetic order, of which none was calculated, may be lower.", "r²SCAN can give a metal moments that are too large, or that the real one lacks, and can choose the wrong order."], "caution": "The crystal's structure or ground state is in some doubt; see the notes after the results.", "values": {"filled_shells": {"Zr 4d": {"electrons_per_atom": 3.2, "centre_eV": -2.22, "lower_mark_eV": -6.4, "upper_mark_eV": -0.5}, "Fe 3d": {"electrons_per_atom": 6.8, "centre_eV": -2.48, "lower_mark_eV": -4.2, "upper_mark_eV": -0.7}, "Ge 4s": {"electrons_per_atom": 1.3, "centre_eV": -9.47, "lower_mark_eV": -11.3, "upper_mark_eV": -5.9}, "Ge 4p": {"electrons_per_atom": 3.0, "centre_eV": -3.52, "lower_mark_eV": -6.4, "upper_mark_eV": -1.6}}, "states_at_the_fermi_level_per_eV_per_atom": 0.39, "mean_states_per_eV_per_atom_in_ranges_from_the_fermi_level": {"−1.5 to 0 eV": 0.64, "−0.3 to 0 eV": 0.44, "0 to 0.3 eV": 0.4, "0 to 1.5 eV": 0.54}, "shares_at_the_fermi_level_percent": {"Zr 4d": 60, "Fe 3d": 26, "Ge 4p": 9, "Ge 4s": 1, "the rest": 5}, "states_at_the_fermi_level_per_eV_per_atom_of_its_element": {"Zr 4d": 0.54, "Fe 3d": 0.71, "Ge 4s": 0.006, "Ge 4p": 0.084}}, "structure": {"cell": {"a": 10.155, "b": 3.925, "c": 13.271, "beta": 110.31}, "sites": [["Zr", "4i", 0.0265, 0, 0.3799], ["Zr", "4i", 0.1037, 0, 0.9199], ["Zr", "4i", 0.2431, 0, 0.2262], ["Fe", "4i", 0.2689, 0, 0.5945], ["Ge", "4i", 0.3647, 0, 0.4489], ["Ge", "4i", 0.3765, 0, 0.9257], ["Ge", "4i", 0.4699, 0, 0.7646]], "relaxed_in": "r²SCAN", "starting_structure": "a guess, made by putting other elements into a known structure and scaling its cell"}, "ground_state": {"method": "r²SCAN", "program": "our DFT code", "energy_above_hull_meV_per_atom": 27, "magnetic_order": "antiferromagnetic"}, "notes_on_the_results": {"notes": ["Within 1.5 eV of the Fermi level the density of states, per eV and atom and averaged over about 0.1 eV, is highest (0.85) at the lower end of that range. Within 1.5 eV of the Fermi level it is lowest (0.39) at +0.05 eV.", "The remaining notes are on the crystal's structure and ground state.", "Against the structure on which the magnetic orders were first compared, the lowest one's relaxation strains the crystal by up to 1.5% and shifts atoms by up to 0.06 Å."]}, "run_times": {"this_property": ["Our DFT code, r²SCAN single point with density of states (28 atoms, 105 k-points, 702-point k-mesh for the density of states, spin-polarised): 6.1 min on 16 vCPUs (AMD EPYC)."]}}